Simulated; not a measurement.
{"formula": "SrZnAsCl", "space_group": "R-3m", "property": "Bader charges", "method": {"name": "r²SCAN+rVV10, with Bader's analysis of the density", "program": "our DFT code", "known_error": "In our tests on over 100 crystals, our DFT code's and VASP's mean charges of an element differed by 0.01 e in the median, and by about 0.3 e at most, in perchlorates, where our DFT code's match a calculation with all the electrons."}, "notes": ["A Bader charge is not an oxidation state: in a salt it's usually smaller, and in an alloy it also counts how the atoms share the space.", "Our own script averages the atoms' charges, and gives any maximum of the density on a bond between two like atoms of a non-metal or metalloid to those atoms."], "caution": "The crystal's structure or ground state is in some doubt; see the notes after the results.", "structure": {"cell": {"a": 4.254, "c": 38.349}, "sites": [["Sr", "6c", 0, 0, 0.094], ["Zn", "6c", 0, 0, 0.3092], ["As", "6c", 0, 0, 0.3762], ["Cl", "6c", 0, 0, 0.2013]], "relaxed_in": "r²SCAN+rVV10", "starting_structure": "a calculated one from the Alexandria database"}, "values": {"mean_charges_e": {"Sr": 1.52, "Zn": 0.56, "As": -1.27, "Cl": -0.82}, "mean_basin_volumes_Å3": {"Sr": 18.7, "Zn": 15.8, "As": 31.1, "Cl": 34.2}}, "ground_state": {"method": "r²SCAN+rVV10", "program": "our DFT code", "energy_above_hull_meV_per_atom": 50, "magnetic_order": "none"}, "notes_on_the_results": {"notes": ["The remaining notes are on the crystal's structure and ground state.", "At its size, the gap in r²SCAN+rVV10 is typically 20 to 40% too narrow, by our tests, and can be under half the real one."]}, "run_times": {"this_property": ["Our DFT code, r²SCAN+rVV10 single point with Bader charges (8 atoms, 196 k-points): 18 s on 4 vCPUs (Intel Xeon)."]}}